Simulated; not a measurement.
{"formula": "Hg3S2F2", "space_group": "I2_13", "property": "Raman spectrum", "method": {"name": "harmonic modes at Γ, from force constants, Born charges and Raman tensors by perturbation theory in r²SCAN, with Placzek's formula for a powder's areas at 532 nm and 300 K, off resonance", "program": "The DFT code, with our own scripts for the modes, their symmetries and their areas", "known_error": "In our tests on 40 insulators, half of 110 measured Raman lines were met within 1.4%, and nine in ten within 7%; the line of largest area was the one that is measured strongest in 8 of 10 crystals (whose spectra we took from memory), and no efficiency was set against a measured one."}, "notes": ["Strongest means of largest area. Widths aren't calculated, and a narrow line may stand taller.", "Only a few kinds of bond are examined in naming a mode's motion, so it may also stretch others.", "Stability away from Γ wasn't calculated.", "The values leave out spin–orbit coupling.", "The remaining notes are on the crystal's structure and ground state.", "The gap in r²SCAN is typically 20 to 30% too narrow, by our tests."], "caution": "Some of these results are doubtful; see the notes after them.", "values": {"lines_allowed_by_symmetry": 16, "strongest_line_cm-1": 312, "strongest_line_percent_of_area": 39, "strongest_line_efficiency_1e-9_per_cm_per_sr": 1900, "total_efficiency_1e-9_per_cm_per_sr": 4900, "lines": [{"frequency_cm-1": 22, "symmetry": "T", "area_percent_of_strongest": null, "kinetic_energy_and_motion": "Hg 98%"}, {"frequency_cm-1": 41, "symmetry": "T", "area_percent_of_strongest": null, "kinetic_energy_and_motion": "Hg 80%, S 19%"}, {"frequency_cm-1": 44, "symmetry": "E", "area_percent_of_strongest": null, "kinetic_energy_and_motion": "Hg 99%"}, {"frequency_cm-1": 48, "symmetry": "A", "area_percent_of_strongest": null, "kinetic_energy_and_motion": "Hg 85%"}, {"frequency_cm-1": 67, "symmetry": "T", "area_percent_of_strongest": 12, "kinetic_energy_and_motion": "Hg 77%"}, {"frequency_cm-1": 90, "symmetry": "T", "area_percent_of_strongest": "<1", "kinetic_energy_and_motion": "Hg 94%"}, {"frequency_cm-1": 100, "symmetry": "A", "area_percent_of_strongest": 38, "kinetic_energy_and_motion": "F 84%"}, {"frequency_cm-1": 115, "symmetry": "T", "area_percent_of_strongest": 2, "kinetic_energy_and_motion": "F 79%, Hg 19%"}, {"frequency_cm-1": 127, "symmetry": "T", "area_percent_of_strongest": 1, "kinetic_energy_and_motion": "F 93%"}, {"frequency_cm-1": 137, "symmetry": "E", "area_percent_of_strongest": 5, "kinetic_energy_and_motion": "F 91%"}, {"frequency_cm-1": 139, "symmetry": "T", "area_percent_of_strongest": 5, "kinetic_energy_and_motion": "F 97%"}, {"frequency_cm-1": 294, "symmetry": "T", "area_percent_of_strongest": 3, "kinetic_energy_and_motion": "S 86%; stretches Hg–S"}, {"frequency_cm-1": 296, "symmetry": "E", "area_percent_of_strongest": 89, "kinetic_energy_and_motion": "S 92%; stretches Hg–S"}, {"frequency_cm-1": 306, "symmetry": "T", "area_percent_of_strongest": 1, "kinetic_energy_and_motion": "S 83%; stretches Hg–S"}, {"frequency_cm-1": 312, "symmetry": "A", "area_percent_of_strongest": 100, "kinetic_energy_and_motion": "S 99%; stretches Hg–S"}, {"frequency_cm-1": 322, "symmetry": "T", "area_percent_of_strongest": "<1", "kinetic_energy_and_motion": "S 82%, Hg 17%; stretches Hg–S"}], "optical_modes_by_where_symmetry_allows_them": {"Raman": "3A + 3E", "Raman and infrared": "10T"}, "mean_electronic_permittivity": 5.25}, "structure": {"cell": {"a": 8.183}, "sites": [["Hg", "12b", 0.3278, 0, 0.25], ["S", "8a", 0.2887, 0.2887, 0.2887], ["F", "8a", 0.033, 0.033, 0.033]], "relaxed_in": "r²SCAN", "starting_structure": "a measured one from the Crystallography Open Database"}, "ground_state": {"method": "r²SCAN", "program": "dft", "energy_above_hull_meV_per_atom": 0, "magnetic_order": "none"}, "notes_on_the_results": {"notes": ["Its lines under 50 cm⁻¹ aren't counted among the strongest, in the shares or in the efficiencies. They lie close to the laser's own line, and their areas go nearly as the inverse square of an unsure frequency. As calculated, and in percent of the strongest line above 50 cm⁻¹, those areas are 5 at 22, 21 at 41, 72 at 44 and 38 at 48 cm⁻¹.", "The line at 296 cm⁻¹ is 89% as strong as the strongest, so a small error could make them change places.", "In the vibration at 312 cm⁻¹, with the largest move of an atom taken as 0.1 Å, the first-order changes of length include +0.06 Å for Hg–S (2.40 Å long).", "With a least direct gap of only 2.67 eV in r²SCAN, the Raman strengths are rough, and in our test a gap of 1.2 eV gave ZnO the wrong strongest line. They grow fast as a gap narrows, so any error in the gap shows in them, and a laser of 2.33 eV that is near the real gap, or above it, gives other strengths, by resonance.", "Polar modes are given at their transverse frequencies, with only the Raman area that is scattered within about 15 cm⁻¹ of those. Their longitudinal and oblique waves scatter at other frequencies, up to 331 cm⁻¹, and are left out of the lines, the total and the shares."]}, "run_times": {"this_property": ["r²SCAN DFPT Γ-point phonons, permittivity and Born charges with their ground state (14 atoms, 4×4×4 k-mesh, further k-points of its own for the field's response): 51 s on 16 vCPUs (AMD EPYC).", "r²SCAN DFPT Raman tensors and χ⁽²⁾ with their ground state (14 atoms, 4×4×4 k-mesh, 6×6×6 k-mesh for the density and further k-points of its own for the field's response): 98 s on 16 vCPUs (AMD EPYC).", "Together these used 40 vCPU-minutes."]}}